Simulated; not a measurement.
{"formula": "Zr3Pd2Cu", "space_group": "P4/mmm", "property": "optical response and colour of a metal", "method": {"name": "r²SCAN", "program": "dft", "known_error": "In our tests on 21 metals, its reflectance near 633 nm missed the measured one by 4 percentage points in the median, but by 19 to 28 in copper, TiN and AuAl₂, and in an earlier test by 38 in VN."}, "notes": ["The spectrum is that of independent particles, without local fields or spin–orbit coupling. The free electrons' damping isn't calculated, but taken as 0.1 eV. The transitions between bands are smeared by 0.1 eV, and their lifetimes, which would smooth peaks and dips, are left out.", "A reflectance is a flat surface's at normal incidence, and the colour is that of its mirror reflection in daylight. They and ε are means over polarisations. The film is free-standing and has that mean ε, and the sunlight is AM1.5G. The sphere is far smaller than the wavelength, and a value for a range is a mean over photon energy. The dip is the lowest clear local minimum from 390 to 750 nm, and its place is only rough.", "The lowest plasmon is taken as the first energy at which ε₁ rises through zero with an ε₂ under 2, or under 5 if that zero is sharp. The strongest peak of energy loss can lie far higher. Over 8 eV ε₁ often grazes zero, so the plasmon can be many eV wide, and another zero could have counted. Its energy hasn't been tested against measurement."], "values": {"unscreened_plasma_energy_of_free_electrons_eV": 4.79, "least_unscreened_plasma_energy_over_polarisations_eV": 4.72, "polarisation_of_plasmon_and_onset": "none, as they are those of the mean ε", "lowest_plasmon_eV": 12.24, "interband_onset_eV": null, "reflectance_percent": {"450 nm": 29, "550 nm": 60, "633 nm": 67, "650 nm": 68}, "permittivity_at_633_nm": {"ε1": -10, "ε2": 11}, "dip_in_reflectance": {"wavelength_nm": 410, "reflectance_percent": 28}, "interband_ε2": {"0.5 eV": 126, "0.75 eV": 62, "1 eV": 35, "1.25 eV": 24, "1.5 eV": 19, "2 eV": 10, "3 eV": 6.2, "5 eV": 11}, "plasmonic_quality_−ε1/ε2_at_633_nm": 0.91, "colour_CIELAB": {"L*": 81, "a*": -1, "b*": 31, "C*": 31}, "sunlight_absorbed_by_an_opaque_piece_percent": 35, "daylight_through_a_10_nm_film_percent": 45, "width_of_hyperbolic_range_eV": 0.0, "absorption_of_a_small_sphere_in_water_um2_per_um3": {"400 to 700 nm": 28, "700 to 1350 nm": 4.2}, "mean_interband_ε2_from_800_to_2500_nm": 45}, "structure": {"cell": {"a": 3.397, "c": 9.412}, "sites": [["Zr", "1a", 0, 0, 0], ["Zr", "2g", 0, 0, 0.3394], ["Pd", "2h", 0.5, 0.5, 0.1691], ["Cu", "1d", 0.5, 0.5, 0.5]], "relaxed_in": "r²SCAN", "starting_structure": "a calculated one from the Alexandria database"}, "ground_state": {"method": "r²SCAN", "program": "dft", "energy_above_hull_meV_per_atom": 85, "magnetic_order": "none"}, "notes_on_the_results": {"notes": ["The free electrons' plasma energy is 4.79 eV (4.8 across c and 4.7 along c). The mean ε₁ first rises through zero at 2.65 eV, but with an ε₂ of 5.6 that is too damped to count as a plasmon. The lowest zero that is sharp, or has little loss, is the plasmon at 12.24 eV.", "Up to 8 eV, the mean ε₂ of the transitions between bands has a local peak of 13 at 4.0 eV. It is already over 1 at 0.3 eV, the lowest energy that is looked at, so no onset is given. A clear window, in which it stays under 1 just above the plasmon, is looked for only where the plasmon lies under 5 eV.", "At 633 nm, depending on the polarisation, it reflects 66% across c and 69% along c, a contrast of 3 points.", "Between 0.5 and 5 eV, a small sphere of it in water absorbs with its most prominent peak at 2.48 eV, where its cross-section for each volume is 46 μm² per μm³ and ε is −2.2 + 5.4i for the polarisation that absorbs most. The sphere's plasmon needs ε₁ near −3.5 and a small ε₂.", "From 4.35 eV to 5.07 eV, ε₁ is negative for one polarisation and positive for another. But to count as hyperbolic it has to be larger in size than ε₂ in both, and no such range is 0.05 eV wide. Within that stretch it comes nearest at 4.49 eV, where ε is 2.1 + 11i across c and −2.7 + 14i along c."]}, "run_times": {"this_property": ["r²SCAN single point with independent-particle optics (6 atoms, 588 k-points, 147-point k-mesh for the optics, 106 bands, k·p interpolation between the k-points): 46 s on 4 vCPUs (AMD EPYC)."]}}